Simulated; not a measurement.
{"formula": "CdSbO2I", "space_group": "P2_1/m", "property": "relaxed structure and formation energy", "method": {"name": "r²SCAN", "program": "our DFT code", "known_error": "On oxides and halides in our tests, it missed measured formation enthalpies by 0.07 eV per atom and volumes by 1% on average. Its competing phases and elements may have used any of our builds. Put on one zero, their energies agreed within 0.13 meV per atom in nine of ten, but about one magnetic run in fifty ended in another state."}, "notes": ["A learned potential took the relaxation's first steps, and DFT finished it. No distortion of lower symmetry was looked for, except any that an order of spins or orbitals brings, so the crystal may be unstable against one.", "The values with spin–orbit coupling rest on a further run, with no atom moved. All the others leave it out. In our tests on six compounds, our DFT code and VASP differed by 0.01 eV per atom on average in the coupling's effect on the formation energy.", "The hull is built from a list of measured and predicted phases of these elements, in the same method. Most of those were relaxed by a learned potential and then loosely by DFT, which in a few left the potential's cell as it was.", "A label such as O1 counts that element's sites, in the structure's order.", "Our list of phases has no other structure of this formula, so none was compared.", "The gap of an oxide of Zn, Cd, In or tetravalent Sn in r²SCAN is often half the real one."], "values": {"formation_energy_eV_per_atom": -1.172, "energy_above_hull_meV_per_atom": 15, "cohesive_energy_eV_per_atom": 3.28, "band_gap_eV": 1.83, "gap_is_direct": false, "least_direct_gap_eV": 2.23, "density_g_per_cm3": 6.2, "volume_Å3_per_atom": 21.06, "magnetic_order": "none", "formation_energy_with_spin_orbit_eV_per_atom": -1.159, "band_gap_with_spin_orbit_eV": 1.77, "least_direct_gap_with_spin_orbit_eV": 2.16, "dimensions_of_bonding": 3, "is_polar": false, "nearest_neighbours_Å": {"Sb–O": 2.01, "Cd–O": 2.28, "Cd–I": 3.02}, "neighbours": {"Cd": "4 O (2 at 2.28, 1 at 2.43 and 1 at 2.69 Å) and 3 I (1 at 3.02 and 2 at 3.21 Å)", "Sb": "4 O (1 at 2.01, 1 at 2.09 and 2 at 2.17 Å), 2 Sb at 3.44 Å, 3 I (2 at 3.57 and 1 at 3.61 Å) and 3 Cd (2 at 3.58 and 1 at 3.68 Å)", "O1": "3 Sb (1 at 2.09 and 2 at 2.17 Å) and 1 Cd at 2.69 Å", "O2": "1 Sb at 2.01 Å and 3 Cd (2 at 2.28 and 1 at 2.43 Å)", "I": "3 Cd (1 at 3.02 and 2 at 3.21 Å) and 3 Sb (2 at 3.57 and 1 at 3.61 Å)"}, "shortest_distances_of_other_pairs_Å": {"Cd–Cd": 3.49}, "lowest_mixture_of_other_formulas": [{"formula": "Cd2Sb2O7", "space_group": "Fd-3m", "share_of_atoms": 0.55, "formation_energy_eV_per_atom": -1.547, "structure_is_from": "the Materials Project"}, {"formula": "CdI2", "space_group": "P6_3mc", "share_of_atoms": 0.3, "formation_energy_eV_per_atom": -0.728, "structure_is_from": "the Materials Project"}, {"formula": "Sb2O3", "space_group": "Fd-3m", "share_of_atoms": 0.083, "formation_energy_eV_per_atom": -1.406, "structure_is_from": "the Materials Project"}, {"formula": "Sb", "share_of_atoms": 0.067}], "energy_above_that_mixture_meV_per_atom": 15}, "structure": {"cell": {"a": 6.965, "b": 4.032, "c": 7.73, "beta": 104.08}, "sites": [["Cd", "2e", 0.1733, 0.25, 0.4324], ["Sb", "2e", 0.1432, 0.25, 0.9017], ["O", "2e", 0.9706, 0.25, 0.0883], ["O", "2e", 0.9746, 0.25, 0.6506], ["I", "2e", 0.5451, 0.25, 0.2969]], "relaxed_in": "r²SCAN", "before_relaxation": {"source": "a calculated one, made by putting other elements into a structure from the Materials Project or the Crystallography Open Database and relaxing it with the learned potential PET-OMat", "space_group": "P2_1/m", "cell": {"a": 6.97, "b": 4.139, "c": 7.713, "beta": 100.93}, "sites": [["Cd", "2e", 0.1688, 0.25, 0.4233], ["Sb", "2e", 0.1461, 0.25, 0.8986], ["O", "2e", 0.962, 0.25, 0.0861], ["O", "2e", 0.9796, 0.25, 0.6497], ["I", "2e", 0.5283, 0.25, 0.2884]]}}, "notes_on_the_results": {"notes": ["Through its 4 O and 3 I, Cd shares a face with 1 Sb, edges with 6 Cd and 3 Sb, and corners with 6 Sb. Through its 4 O and 3 I, Sb shares a face with 1 Cd, edges with 3 Cd and 6 Sb, and corners with 6 Cd.", "The formation energy is relative to hcp Cd, rhombohedral Sb, O₂ molecules and solid I₂.", "No moments survive from a start with parallel spins.", "The band gap is indirect, from a point near k = (0.42, 0, −0.6) to the zone-boundary point k = (0, 0, 0.5). The least direct gap lies at a point near k = (0.22, 0, 0.31). Here k is in the reciprocal axes of the conventional cell."]}, "run_times": {"relaxation_and_ground_state": ["The learned potential PET-MAD, first guess at the structure, which DFT may not use (10 atoms): 9 s on 4 vCPUs (Intel Xeon).", "Our DFT code, r²SCAN single point, 3 runs (10 atoms): from 11 s (32 k-points) to 32 s (180 k-points) on 4 vCPUs (Intel Xeon), summing to 68 s.", "Our DFT code, r²SCAN relaxation (10 atoms, 48 k-points, 7 steps): 26 s on 4 vCPUs (Intel Xeon).", "Our DFT code, r²SCAN single point with band energies (10 atoms, 48 k-points, bands at 113 k-points): 10 s on 16 vCPUs (Intel Xeon).", "Our DFT code, r²SCAN single point with band energies (10 atoms, 48 k-points, bands at 48 k-points): 14 s on 4 vCPUs (Intel Xeon).", "Our DFT code, r²SCAN+SOC single point with band energies (10 atoms, 32 k-points, bands at 16 k-points): 23 s on 16 vCPUs (Intel Xeon).", "Together these used 17 vCPU-minutes."]}}